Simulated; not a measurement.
{"series": "Core levels of the products of the adsorption of chlorinating gases on bare cubic TaN(100), distorted", "what_changes": "the gas", "about": "These values are gathered from the members' own records, and the series may have further members that aren't given here. A pair of members is compared in the methods that have both. The methods disagree on it if two put it in opposite orders, each by more than any stated margin, and it's otherwise too close to tell if one is within that margin. Signs are counted likewise. A percentage is null where the mean size is within the margin. Agreement between methods doesn't show that they're right.", "quantities": [{"quantity": "Cl 2p3/2 binding energy from the Fermi level, in eV", "methods_and_checks": ["Plane-wave PAW DFT in VASP 6.6.1, as the difference of total energies with and without a core hole, corrected on a surface for the hole's periodic images. Each functional takes the same structure, which r²SCAN+rVV10 in our DFT code relaxed, mostly from a learned potential's proposal. Each element's binding energies are tied to one measured line, so the functionals' agreement on their size shows little, and it's their changes between members that test them. The runs have a frozen core, and on our test molecules r²SCAN's 2p shifts of Al, Si, P and S were on average 6 to 7% larger than all-electron PySCF's, by up to 0.6 eV, and some metals' were off by as large a share or more. A small shift whose initial- and final-state parts nearly cancel can be off by a larger one. A member with unlike atoms of an element gives the sort that its note names. Unless the quantity names an element, that atom can be of another element from one member to the next, as the one that binds comes first. Outside metals each face has its own zero, its vacuum level, so a change of binding energy between faces includes that of their potentials, and spectra wouldn't show it as it stands. Members can differ in their site and coverage, and their own records have the known errors."], "members": [{"member": "HCl", "note": "2p3/2 of Cl, bonded to Ta of the surface; its own record has a doubt; its sort is unchecked against measurements. Here the slab is probably too thin or too distorted, so Ta's lines may be off by 0.8 eV, which can be most of a shift, and others are less sure.", "r²SCAN": 198.43, "RPBE": 198.45, "PBEsol": 198.38}, {"member": "Cl2", "note": "2p3/2 of Cl, bonded to Ta of the surface; the mean of 1 at 198.49 and 1 at 199.09 in r²SCAN; its own record has a doubt; its sort is unchecked against measurements. Here the slab is probably too thin or too distorted, so Ta's lines may be off by 0.8 eV, which can be most of a shift, and others are less sure.", "r²SCAN": 198.79, "RPBE": 198.78, "PBEsol": 198.73}, {"member": "SOCl2", "note": "2p3/2 of Cl, bonded to Ta of the surface; its own record has a doubt; its sort is unchecked against measurements. Here the slab is probably too thin or too distorted, so Ta's lines may be off by 0.8 eV, which can be most of a shift, and others are less sure.", "r²SCAN": 198.29, "RPBE": 198.33, "PBEsol": 198.28}], "agreement": {"margin": 0.1, "all methods": {"on_each_member's_sign": {"agree": 3, "disagree": 0}, "on_each_pair's_order": {"agree": 2, "disagree": 0, "too_close_to_tell": 1}}, "RPBE against r²SCAN": {"on_each_member's_sign": {"agree": 3, "disagree": 0}, "on_each_pair's_order": {"agree": 3, "disagree": 0}, "mean_difference": 0.0167, "mean_absolute_difference_as_percent_of_the_mean_size": 0.0, "mean_absolute_difference_in_changes_between_members_as_percent_of_their_mean_size": 10.0}, "PBEsol against r²SCAN": {"on_each_member's_sign": {"agree": 3, "disagree": 0}, "on_each_pair's_order": {"agree": 2, "disagree": 0, "too_close_to_tell": 1}, "mean_difference": -0.04, "mean_absolute_difference_as_percent_of_the_mean_size": 0.0, "mean_absolute_difference_in_changes_between_members_as_percent_of_their_mean_size": 10.0}}}, {"quantity": "shift of the named atom's line from the free molecule's, in eV", "methods_and_checks": ["Plane-wave PAW DFT in VASP 6.6.1, as the difference of total energies with and without a core hole, corrected on a surface for the hole's periodic images. Each functional takes the same structure, which r²SCAN+rVV10 in our DFT code relaxed, mostly from a learned potential's proposal. Each element's binding energies are tied to one measured line, so the functionals' agreement on their size shows little, and it's their changes between members that test them. The runs have a frozen core, and on our test molecules r²SCAN's 2p shifts of Al, Si, P and S were on average 6 to 7% larger than all-electron PySCF's, by up to 0.6 eV, and some metals' were off by as large a share or more. A small shift whose initial- and final-state parts nearly cancel can be off by a larger one. A member with unlike atoms of an element gives the sort that its note names. Unless the quantity names an element, that atom can be of another element from one member to the next, as the one that binds comes first. Outside metals each face has its own zero, its vacuum level, so a change of binding energy between faces includes that of their potentials, and spectra wouldn't show it as it stands. Members can differ in their site and coverage, and their own records have the known errors."], "members": [{"member": "HCl", "note": "2p3/2 of Cl, bonded to Ta of the surface; counted from free HCl's Cl bonded to H; its own record has a doubt; its sort is unchecked against measurements. Here the slab is probably too thin or too distorted, so Ta's lines may be off by 0.8 eV, which can be most of a shift, and others are less sure.", "r²SCAN": -5.68, "RPBE": -5.76, "PBEsol": -5.52}, {"member": "Cl2", "note": "2p3/2 of Cl, bonded to Ta of the surface; the mean of 1 at -6.15 and 1 at -5.55 in r²SCAN; counted from free Cl2's Cl bonded to Cl; its own record has a doubt; its sort is unchecked against measurements. Here the slab is probably too thin or too distorted, so Ta's lines may be off by 0.8 eV, which can be most of a shift, and others are less sure.", "r²SCAN": -5.85, "RPBE": -5.87, "PBEsol": -5.69}, {"member": "SOCl2", "note": "2p3/2 of Cl, bonded to Ta of the surface; counted from free SOCl2's Cl bonded to S; its own record has a doubt; its sort is unchecked against measurements. Here the slab is probably too thin or too distorted, so Ta's lines may be off by 0.8 eV, which can be most of a shift, and others are less sure.", "r²SCAN": -4.86, "RPBE": -4.82, "PBEsol": -4.66}], "agreement": {"margin": 0.1, "all methods": {"on_each_member's_sign": {"agree": 3, "disagree": 0}, "on_each_pair's_order": {"agree": 3, "disagree": 0}}, "RPBE against r²SCAN": {"on_each_member's_sign": {"agree": 3, "disagree": 0}, "on_each_pair's_order": {"agree": 3, "disagree": 0}, "mean_difference": -0.02, "mean_absolute_difference_as_percent_of_the_mean_size": 0.9, "mean_absolute_difference_in_changes_between_members_as_percent_of_their_mean_size": 12.1}, "PBEsol against r²SCAN": {"on_each_member's_sign": {"agree": 3, "disagree": 0}, "on_each_pair's_order": {"agree": 3, "disagree": 0}, "mean_difference": 0.173, "mean_absolute_difference_as_percent_of_the_mean_size": 3.2, "mean_absolute_difference_in_changes_between_members_as_percent_of_their_mean_size": 4.0}}}, {"quantity": "shift from the substrate's own line, of a surface atom that the species has changed, in eV", "methods_and_checks": ["Plane-wave PAW DFT in VASP 6.6.1, as the difference of total energies with and without a core hole, corrected on a surface for the hole's periodic images. Each functional takes the same structure, which r²SCAN+rVV10 in our DFT code relaxed, mostly from a learned potential's proposal. Each element's binding energies are tied to one measured line, so the functionals' agreement on their size shows little, and it's their changes between members that test them. The runs have a frozen core, and on our test molecules r²SCAN's 2p shifts of Al, Si, P and S were on average 6 to 7% larger than all-electron PySCF's, by up to 0.6 eV, and some metals' were off by as large a share or more. A small shift whose initial- and final-state parts nearly cancel can be off by a larger one. A member with unlike atoms of an element gives the sort that its note names. Unless the quantity names an element, that atom can be of another element from one member to the next, as the one that binds comes first. Outside metals each face has its own zero, its vacuum level, so a change of binding energy between faces includes that of their potentials, and spectra wouldn't show it as it stands. Members can differ in their site and coverage, and their own records have the known errors."], "members": [{"member": "HCl", "note": "4f7/2 of surface Ta bonded to 5 N, and to Cl of the species; its own record has a doubt; its sort is unchecked against measurements. Here the slab is probably too thin or too distorted, so Ta's lines may be off by 0.8 eV, which can be most of a shift, and others are less sure.", "r²SCAN": 0.1, "RPBE": 0.04, "PBEsol": 0.02}, {"member": "Cl2", "note": "4f7/2 of surface Ta bonded to 5 N, and to Cl of the species; the mean of 1 at -0.25 and 1 at 0.30 in r²SCAN; its own record has a doubt; its sort is unchecked against measurements. Here the slab is probably too thin or too distorted, so Ta's lines may be off by 0.8 eV, which can be most of a shift, and others are less sure.", "r²SCAN": 0.02, "RPBE": -0.05, "PBEsol": -0.07}, {"member": "SOCl2", "note": "4f7/2 of surface Ta bonded to 5 N, and to O of the species; its own record has a doubt; its sort is unchecked against measurements. Here the slab is probably too thin or too distorted, so Ta's lines may be off by 0.8 eV, which can be most of a shift, and others are less sure.", "r²SCAN": 0.1, "RPBE": 0.02, "PBEsol": -0.01}], "agreement": {"margin": 0.1, "all methods": {"on_each_member's_sign": {"agree": 0, "disagree": 0, "too_close_to_tell": 3}, "on_each_pair's_order": {"agree": 0, "disagree": 0, "too_close_to_tell": 3}}, "RPBE against r²SCAN": {"on_each_member's_sign": {"agree": 0, "disagree": 0, "too_close_to_tell": 3}, "on_each_pair's_order": {"agree": 0, "disagree": 0, "too_close_to_tell": 3}, "mean_difference": -0.07, "mean_absolute_difference_as_percent_of_the_mean_size": null, "mean_absolute_difference_in_changes_between_members_as_percent_of_their_mean_size": null}, "PBEsol against r²SCAN": {"on_each_member's_sign": {"agree": 0, "disagree": 0, "too_close_to_tell": 3}, "on_each_pair's_order": {"agree": 0, "disagree": 0, "too_close_to_tell": 3}, "mean_difference": -0.0933, "mean_absolute_difference_as_percent_of_the_mean_size": null, "mean_absolute_difference_in_changes_between_members_as_percent_of_their_mean_size": null}}}]}